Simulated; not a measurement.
{"material": "amorphous ZrO₂", "defect": "S in place of O", "method": "These results are calculated by density functional theory, in the hybrid HSE06 unless a key names another functional. The film is modelled by 6 periodic cells, with no surface, which were chosen from 12 for a low energy and a wide gap. First the learned potential PET-MAD-S 1.6 quenched them from the melt at about 70 K/ps, with springs to keep hot anions from pairing. r²SCAN then aged each by keeping whichever of over 100 local disturbances lowered it, and r²SCAN+rVV10 relaxed it to zero stress. Plain r²SCAN then relaxed its atoms once more. Each site is a random O atom of a cell. The film only relaxes about the defect, and isn't melted or annealed with it, so an impurity that was there during growth may be bonded otherwise. Our plane-wave PAW DFT code relaxed each charge at fixed volume and spin, first in r²SCAN (500 eV) from distorted starts and from the neighbouring charges' structures, and then in HSE06 (450 eV) from the best of those, at Γ. Spin–orbit coupling and zero-point motion are left out. Charged cells have Kumagai and Oba's correction, and vertical levels that of Gake et al., both in our own code, with the film's dielectric constants from perturbation theory in r²SCAN, at Γ in one to three of its cells.", "known_error": "In our tests, mostly on vacancies, H and main-group guests in oxides and nitrides, a site's thermodynamic level in HSE06 moved by 0.05 eV in VASP at the same structures (root mean square), by 0.2 in a cell four times as large, and by 0.2 with 60% more starts, which moved a mean of six sites by 0.1. Most hardly moved, and a few by 1 eV or more. Those starts moved HSE06's vertical levels by 0.4 eV, and formation energies in both HSE06 and r²SCAN by 0.2, apart from two sites in Si₃N₄. Where we compared them, HSE06's gaps of such cells lay from about 1.5 eV under measured ones (SiO₂ and AlN) to about 1 over (Nb₂O₅), so whether a level near an edge is in a real film's gap isn't settled.", "check_against_measurements": "In HSE06, eleven vertical levels in amorphous oxides were 0.9 eV from measured absorption, photoemission and detrapping energies (root mean square), which misses our bar of 0.6, though an absorption also has the attraction that these leave out. The error in a change was 1.2 eV, against 2.1 for predicting none. HSE06's thermodynamic levels in two silicate glasses failed against redox potentials in melts: under 80% of pairs were in order, and changes were worse than predicting none. A melt compensates each charge and these cells don't, and the errors follow the defect's charge, by about 1 eV for each unit.", "definitions": "A level is the Fermi level at which two relaxed charges are equal in energy, whatever barrier lies between them. A vertical level keeps the atoms of its first charge, and has no attraction between electron and hole. Each method's edges are its own highest filled and lowest empty levels of the same cell with nothing added. They can be tail states, and they and the film's own traps can lie on the miscoordinated atoms that a fast quench leaves. U is the level at which a charge gains an electron less that at which it loses one. It is given only at sites where every carrier is on or beside the defect, so its mean needn't be the difference of the mean levels. A carrier counts as spread if under about half of it lies in a sphere of 15 atoms' volume. So small a cell can't hold a shallow, hydrogen-like state. A state with no unpaired electron is spin-restricted. Each method has its own state of each charge, which is the lowest that it found, except that one with a spread carrier has to be 0.7 eV lower to count, and one with a carrier trapped elsewhere 0.5 eV. Charges that weren't tried can be lower, as the film itself can trap further carriers. A bond is any contact within 0.45 Å of the covalent radii's sum that no third atom bridges at over 80°. Formation energies have the Fermi level at the method's own valence edge, and exchange atoms with orthorhombic S₈ and O₂ molecules. They leave out what the glass itself gained, where undoing the defect shows a gain. An atom's spin or share is that in its Voronoi cell.", "charges_tried": ["+2", "+1", "0", "−1"], "site": "4 of 6", "place_angstrom": [8.94, 8.22, 0.98], "bonds_of_the_O_that_was_there_in_r2scan": "Zr at 2.03, Zr at 2.06, Zr at 2.07 Å", "the_host_cells_atoms_by_number_of_bonds_in_r2scan": {"O": {"2": 1, "3": 39, "4": 31, "5": 1}, "Zr": {"5": 1, "6": 10, "7": 18, "8": 6, "9": 1}}, "structure_before_relaxing_made_from_the_r2scan_host": {"lattice_angstrom": [[11.041, -0.107, 0.122], [-0.105, 10.782, 0.028], [0.122, 0.026, 10.953]], "positions_angstrom": {"O1": [5.51, 8.08, 8.32], "O2": [8.86, 9.59, 6.84], "O3": [7.61, 2.28, 3.08], "O4": [1.16, 2.98, 8.62], "O5": [11.15, 0.5, 3.02], "O6": [10.38, 8.75, 3.16], "O7": [1.52, 3.02, 2.98], "O8": [6.47, 6.99, 5.69], "O9": [3.62, 4.67, 4.07], "O10": [1.68, 5.75, 6.64], "O11": [10.13, 2.62, 3.97], "O12": [0.01, 10.02, 5.31], "O13": [8.97, 2.96, 6.81], "O14": [3.44, 6.19, 1.74], "O15": [5.95, 10.81, 1.0], "O16": [10.96, 1.45, 0.61], "O17": [1.36, 7.7, 2.43], "O18": [6.65, 10.37, 7.87], "O19": [3.98, 9.47, 10.57], "O20": [6.3, 4.5, 7.44], "O21": [0.98, 7.93, 10.6], "O22": [0.72, 5.46, 1.34], "O23": [4.55, 5.43, 10.55], "O24": [4.47, 9.23, 6.11], "O25": [5.47, 8.26, 1.84], "O26": [9.02, 11.32, 9.09], "O27": [6.74, 1.75, 6.03], "O28": [7.2, 5.17, 1.77], "O29": [3.93, 6.95, 5.13], "O30": [5.68, 6.32, 3.46], "O31": [2.52, 0.99, 10.52], "O32": [7.64, -1.32, 10.39], "O33": [5.76, 2.84, 0.75], "O34": [9.82, 8.29, 8.94], "O35": [1.56, 7.88, 5.03], "O36": [2.75, 9.08, 8.3], "O37": [1.91, 10.08, 1.52], "O38": [4.08, 3.5, 6.29], "O39": [7.22, 4.72, 9.86], "O40": [0.88, 5.55, 4.19], "O41": [7.56, 8.13, 3.37], "O42": [6.88, 9.59, 5.28], "O43": [6.84, 4.45, 4.73], "O44": [9.06, 0.79, 5.12], "O45": [0.67, 7.89, 7.31], "O46": [8.34, 10.53, 2.71], "O47": [5.5, -0.41, 3.36], "O48": [9.83, 6.15, 10.54], "O49": [5.21, 0.97, 9.47], "O50": [3.99, 3.34, 8.91], "O51": [4.86, 1.91, 4.15], "O52": [9.47, 3.35, 9.7], "O53": [9.57, 6.08, 2.7], "O54": [1.84, 5.56, 9.3], "O55": [7.26, 2.23, 8.6], "O56": [9.19, 7.46, 5.36], "O57": [6.47, 7.07, 10.67], "O58": [8.13, 1.59, 0.54], "O59": [2.18, 0.72, 4.27], "O60": [10.13, 5.5, 7.65], "O61": [3.83, 1.21, 1.72], "O62": [4.37, 0.84, 7.04], "O63": [9.39, 4.86, 4.84], "O64": [3.43, 8.74, 3.34], "O65": [2.5, 3.34, 0.59], "O66": [1.54, 2.87, 5.88], "O67": [10.7, 0.94, 7.19], "O68": [9.55, 3.51, 1.63], "O69": [7.68, 6.7, 8.24], "O70": [0.52, 10.59, 9.18], "O71": [4.08, 5.98, 7.49], "Zr72": [10.72, 9.62, 7.65], "Zr73": [2.8, 7.58, 6.77], "Zr74": [7.3, 9.25, 1.59], "Zr75": [3.0, 2.78, 4.47], "Zr76": [8.45, 4.33, 8.25], "Zr77": [0.15, 6.69, 9.0], "Zr78": [5.44, 2.51, 7.7], "Zr79": [7.26, 0.61, 10.04], "Zr80": [8.38, 7.53, 10.12], "Zr81": [1.66, 1.44, 1.62], "Zr82": [7.89, 3.7, 0.48], "Zr83": [10.78, 4.38, 3.03], "Zr84": [10.85, 1.71, 9.5], "Zr85": [5.32, 11.05, 5.41], "Zr86": [4.04, 9.83, 1.67], "Zr87": [5.87, 1.57, 2.38], "Zr88": [5.1, 5.24, 5.52], "Zr89": [5.41, 8.26, 4.19], "Zr90": [10.85, 6.29, 5.84], "Zr91": [1.23, 9.45, 3.61], "Zr92": [1.96, 9.71, 10.28], "Zr93": [7.88, 6.15, 3.91], "Zr94": [2.4, 4.1, 7.58], "Zr95": [9.0, 9.47, 4.52], "Zr96": [2.4, 5.25, 0.23], "Zr97": [5.48, 6.19, 1.32], "Zr98": [2.59, 6.54, 3.58], "Zr99": [8.26, 3.01, 4.91], "Zr100": [0.26, 1.38, 5.06], "Zr101": [9.49, 1.45, 2.2], "Zr102": [7.15, 8.35, 7.05], "Zr103": [4.1, 2.28, 10.67], "Zr104": [10.69, 7.28, 1.55], "Zr105": [8.44, 0.9, 7.16], "Zr106": [4.62, 9.93, 8.41], "Zr107": [5.67, 6.0, 8.92], "S108": [8.94, 8.22, 0.98]}}, "gap_in_hse06_ev": 4.98, "gap_in_r2scan_ev": 3.82, "levels": [{"charges": "+2/+1", "above_valence_edge_in_hse06_ev": 2.89, "below_conduction_edge_in_hse06_ev": 2.09, "above_valence_edge_in_r2scan_ev": 1.94}, {"charges": "+1/0", "above_valence_edge_in_hse06_ev": 1.99, "below_conduction_edge_in_hse06_ev": 2.99, "above_valence_edge_in_r2scan_ev": 1.32}, {"charges": "0/−1", "above_valence_edge_in_hse06_ev": 4.58, "below_conduction_edge_in_hse06_ev": 0.4, "above_valence_edge_in_r2scan_ev": 3.6, "notes_on_hse06": ["Here the spin changes on the atoms beside the S, and hardly on the S itself."]}, {"charges": "+2/0", "above_valence_edge_in_hse06_ev": 2.44, "below_conduction_edge_in_hse06_ev": 2.54, "above_valence_edge_in_r2scan_ev": 1.63}], "vertical_levels": [{"from_charge": "+1", "to_charge": "+2", "above_valence_edge_in_hse06_ev": 0.17, "below_conduction_edge_in_hse06_ev": 4.81}, {"from_charge": "+1", "to_charge": "0", "above_valence_edge_in_hse06_ev": 3.19, "below_conduction_edge_in_hse06_ev": 1.79}, {"from_charge": "0", "to_charge": "+1", "above_valence_edge_in_hse06_ev": 0.84, "below_conduction_edge_in_hse06_ev": 4.14}, {"from_charge": "−1", "to_charge": "0", "above_valence_edge_in_hse06_ev": 3.14, "below_conduction_edge_in_hse06_ev": 1.84}], "u_by_charge_in_hse06_ev": {"+1": -0.9, "0": 2.58}, "states_in_hse06": [{"charge": "+2", "unpaired_electrons": 0, "carriers": "on or beside the defect", "lowest_of_the_charges_tried_at_fermi_levels": "below 2.44 eV", "formation_energy_in_r2scan_ev": 0.3, "correction_included_in_hse06_ev": 0.45, "bonds_of_the_added_S": "O at 1.68, Zr at 2.53, Zr at 2.74, Zr at 3.23 Å", "new_bonds_between_anions": ["O6–S108 at 1.68 Å"], "unpaired_electrons_tried_in_either_method": [0, 2], "starts": {"HSE06": 1, "r²SCAN": 12}, "largest_force_ev_per_angstrom": 0.037, "relaxed_positions_of_atoms_that_moved_over_0.15_angstrom": {"O1": [5.4, 8.15, 8.5], "O6": [10.25, 8.86, 2.68], "O12": [-0.08, 9.94, 5.15], "O16": [10.96, 1.63, 0.67], "O19": [3.84, 9.56, 10.56], "O21": [1.32, 7.65, 10.58], "O23": [4.75, 5.85, 10.52], "O24": [4.71, 9.23, 6.22], "O28": [6.92, 4.8, 1.78], "O33": [5.79, 2.66, 0.57], "O34": [10.0, 8.29, 9.1], "O39": [7.41, 5.07, 9.9], "O46": [8.2, 10.55, 2.79], "O48": [9.97, 6.27, 10.61], "O56": [9.37, 7.47, 5.14], "O57": [7.45, 7.26, 11.75], "O65": [2.71, 3.52, 0.58], "O69": [7.55, 6.98, 8.27], "Zr92": [1.84, 9.65, 10.37], "Zr93": [8.0, 6.23, 4.04], "Zr96": [2.53, 5.41, 0.19], "Zr97": [5.62, 6.22, 1.43], "Zr102": [6.89, 8.56, 7.06], "Zr104": [10.83, 7.03, 1.45], "Zr106": [4.47, 9.99, 8.39], "Zr107": [5.66, 6.03, 8.74], "S108": [9.94, 9.38, 1.11]}}, {"charge": "+1", "unpaired_electrons": 1, "carriers": "on or beside the defect", "formation_energy_in_r2scan_ev": 2.24, "correction_included_in_hse06_ev": 0.15, "bonds_of_the_added_S": "Zr at 2.55, Zr at 2.81, Zr at 3.00, Zr at 3.02 Å", "atoms_with_most_spin": [{"atom": "S108", "spin": 0.71}, {"atom": "O6", "spin": 0.15, "from_the_added_atom_angstrom": 2.6, "bonds": "Zr at 2.10, Zr at 2.12, Zr at 2.19 Å"}], "unpaired_electrons_tried_in_either_method": [1], "starts": {"HSE06": 1, "r²SCAN": 14}, "largest_force_ev_per_angstrom": 0.015, "relaxed_positions_of_atoms_that_moved_over_0.15_angstrom": {"O1": [5.41, 8.16, 8.46], "O3": [7.55, 2.15, 3.18], "O16": [10.96, 1.65, 0.73], "O19": [3.82, 9.57, 10.57], "O21": [1.35, 7.66, 10.59], "O23": [4.75, 5.93, 10.5], "O24": [4.74, 9.25, 6.19], "O28": [6.79, 4.68, 1.73], "O31": [2.33, 1.07, 10.61], "O33": [5.79, 2.58, 0.49], "O34": [10.0, 8.3, 9.06], "O39": [7.42, 5.08, 9.89], "O48": [9.97, 6.33, 10.67], "O57": [7.48, 7.24, 11.78], "O65": [2.77, 3.62, 0.54], "O68": [9.36, 3.53, 1.71], "O69": [7.57, 6.99, 8.27], "Zr92": [1.83, 9.66, 10.4], "Zr93": [8.01, 6.26, 4.14], "Zr96": [2.49, 5.51, 0.21], "Zr97": [5.62, 6.22, 1.43], "Zr102": [6.93, 8.58, 7.05], "Zr106": [4.48, 9.99, 8.36], "Zr107": [5.67, 6.06, 8.74], "S108": [9.94, 9.42, 0.67]}}, {"charge": "0", "unpaired_electrons": 0, "lowest_of_the_charges_tried_at_fermi_levels": "above 2.44 eV and below 4.58 eV", "formation_energy_in_r2scan_ev": 3.56, "bonds_of_the_added_S": "Zr at 2.50, Zr at 2.65, Zr at 2.71, Zr at 3.07 Å", "unpaired_electrons_tried_in_either_method": [0], "starts": {"HSE06": 1, "r²SCAN": 11}, "largest_force_ev_per_angstrom": 0.05, "relaxed_positions_of_atoms_that_moved_over_0.15_angstrom": {"O1": [5.39, 8.15, 8.42], "O3": [7.53, 2.15, 3.17], "O6": [10.39, 8.61, 3.29], "O16": [10.93, 1.62, 0.73], "O19": [3.79, 9.57, 10.58], "O21": [1.34, 7.66, 10.57], "O23": [4.73, 5.98, 10.48], "O24": [4.67, 9.24, 6.16], "O28": [6.72, 4.65, 1.7], "O31": [2.3, 1.08, 10.62], "O32": [7.47, -1.34, 10.33], "O33": [5.78, 2.54, 0.46], "O34": [10.0, 8.23, 8.86], "O39": [7.31, 4.94, 9.85], "O45": [0.7, 7.76, 7.26], "O48": [9.93, 6.36, 10.64], "O49": [5.09, 0.96, 9.38], "O57": [7.45, 7.24, 11.74], "O65": [2.8, 3.68, 0.51], "O68": [9.34, 3.51, 1.7], "O69": [7.57, 7.01, 8.34], "Zr80": [8.49, 7.69, 10.05], "Zr81": [1.58, 1.38, 1.75], "Zr82": [7.78, 3.62, 0.41], "Zr92": [1.79, 9.65, 10.41], "Zr93": [8.0, 6.25, 4.16], "Zr96": [2.46, 5.56, 0.2], "Zr97": [5.62, 6.23, 1.41], "Zr102": [6.95, 8.56, 7.06], "Zr103": [3.95, 2.25, 10.64], "Zr106": [4.46, 9.98, 8.35], "Zr107": [5.69, 6.05, 8.74], "S108": [9.81, 9.33, 0.57]}}, {"charge": "−1", "unpaired_electrons": 1, "carriers": "on or beside the defect", "lowest_of_the_charges_tried_at_fermi_levels": "above 4.58 eV", "formation_energy_in_r2scan_ev": 7.16, "correction_included_in_hse06_ev": -0.04, "bonds_of_the_added_S": "Zr at 2.49, Zr at 2.64, Zr at 2.66 Å", "atoms_with_most_spin": [{"atom": "Zr74", "spin": 0.36, "from_the_added_atom_angstrom": 2.6, "bonds": "O at 2.03, O at 2.11, O at 2.12, O at 2.12, O at 2.17, S at 2.64 Å"}, {"atom": "Zr80", "spin": 0.25, "from_the_added_atom_angstrom": 2.7, "bonds": "O at 2.02, O at 2.03, O at 2.04, O at 2.07, O at 2.27, S at 2.66 Å"}], "other_minima": [{"uncorrected_energy_over_this_in_hse06_ev": 0.29, "unpaired_electrons": 1}], "unpaired_electrons_tried_in_either_method": [1], "starts": {"HSE06": 2, "r²SCAN": 13}, "largest_force_ev_per_angstrom": 0.023, "relaxed_positions_of_atoms_that_moved_over_0.15_angstrom": {"O1": [5.73, 8.04, 8.24], "O2": [8.84, 9.81, 6.66], "O6": [10.39, 8.69, 3.3], "O21": [1.2, 7.79, 10.52], "O32": [7.39, -1.35, 10.38], "O34": [9.35, 8.33, 8.49], "O36": [2.89, 9.01, 8.33], "O39": [7.14, 4.56, 9.89], "O46": [8.27, 10.6, 2.85], "O48": [9.87, 6.43, 10.59], "O54": [1.73, 5.39, 9.3], "O56": [9.2, 7.57, 5.59], "O63": [9.3, 4.91, 4.69], "O69": [7.71, 6.46, 8.29], "O70": [0.61, 10.57, 9.05], "Zr93": [7.78, 6.09, 3.73], "Zr102": [7.51, 8.22, 7.04], "Zr106": [4.77, 9.84, 8.43], "S108": [9.72, 9.37, 0.52]}}]}